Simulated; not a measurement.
{"formula": "MnSc3Se6", "space_group": "R3", "property": "electric field gradients and quadrupole couplings", "method": {"name": "r²SCAN", "program": "dft", "known_error": "In our tests on 74 crystals, none a known magnet or with a U, 83 quadrupole couplings lay typically 10% from the measured ones, but small ones can be far off, and in four salts with nearly degenerate d orbitals Fe's Mössbauer splittings were mostly 1.6 to 3 times too large."}, "notes": ["The gradients are for atoms at rest. Vzz is the tensor's principal value of largest size. A coupling is the size of eQVzz/h, for the isotope's tabulated quadrupole moment Q (Stone, IAEA, INDC(NDS)-0833, 2021). A site's number counts its element's sites in the structure's order.", "The gradients are those of the magnetic state, whose order, uneven filling of the orbitals or slight distortion can give a site a gradient or an asymmetry that the structure's symmetry forbids. Where it makes a site's atoms differ, the largest is given. An NQR line leaves out the hyperfine field of that order, which would split it.", "The remaining notes are on the crystal's structure and ground state.", "Without a U, r²SCAN can turn an insulating sulfide or selenide with moments into a metal, as r²SCAN did GaV₄S₈ in our tests, though most such metals had no gap in HSE06 either.", "r²SCAN can give a metal moments that are too large, or that the real one lacks, and can choose the wrong order."], "caution": "Some of these results are doubtful; see the notes after them.", "values": {"sites": {"Mn": {"Vzz_1e21_V_per_m2": -0.2, "asymmetry": 0.0, "isotope": "55Mn", "quadrupole_coupling_size_MHz": 1.61, "highest_NQR_line_MHz": 0.484}, "Sc1": {"Vzz_1e21_V_per_m2": -0.22, "asymmetry": 0.0, "Vzz_axis": "along c", "isotope": "45Sc", "quadrupole_coupling_size_MHz": 1.18, "highest_NQR_line_MHz": 0.253}, "Sc2": {"Vzz_1e21_V_per_m2": -0.26, "asymmetry": 0.0, "Vzz_axis": "along c", "isotope": "45Sc", "quadrupole_coupling_size_MHz": 1.41, "highest_NQR_line_MHz": 0.301}, "Sc3": {"Vzz_1e21_V_per_m2": -0.07, "asymmetry": 0.0, "Vzz_axis": "along c", "isotope": "45Sc", "quadrupole_coupling_size_MHz": 0.349, "highest_NQR_line_MHz": 0.075}, "Se1": {"Vzz_1e21_V_per_m2": 12.0, "asymmetry": 0.7}, "Se2": {"Vzz_1e21_V_per_m2": 10.3, "asymmetry": 0.64}}}, "structure": {"cell": {"a": 6.673, "c": 18.304}, "sites": [["Mn", "3a", 0, 0, 0], ["Sc", "3a", 0, 0, 0.1867], ["Sc", "3a", 0, 0, 0.4995], ["Sc", "3a", 0, 0, 0.6862], ["Se", "9b", 0.003, 0.6917, 0.0912], ["Se", "9b", 0.0109, 0.3539, 0.2602]], "relaxed_in": "r²SCAN", "starting_structure": "a calculated one from the Alexandria database"}, "ground_state": {"method": "r²SCAN", "program": "dft", "energy_above_hull_meV_per_atom": 92, "magnetic_order": "ferromagnetic"}, "notes_on_the_results": {"notes": ["At Mn, Se1 and Se2, a coarser mesh of k-points may change the gradient by up to a quarter, or by 0.04 × 10²¹ V/m² where it is small.", "The remaining notes are on the crystal's structure and ground state.", "The Mn ions lie on a symmetry axis and, by a rough count from the net moment, may have their d level partly filled. Uniform strains that split it led to no clearly lower state, but no run started from a Jahn–Teller distortion that alternates from ion to ion. So r²SCAN could have missed a gap that needs such a distortion, or an order of the orbitals or charges."]}, "run_times": {"this_property": ["r²SCAN single point with electric field gradients, 2 runs (10 atoms, spin-polarised): 1.7 min (800 k-points) and 3.8 min (12×12×12 k-mesh) on 16 vCPUs (AMD EPYC)."]}}